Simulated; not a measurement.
{"material": "amorphous SiO₂/largely crystalline HfO₂ with an oxide layer of 50% Ca and 50% Pr", "family": "dipole layers between amorphous silica and largely crystalline hafnia", "design": {"dopant": "Pr", "codopant": "Ca", "share": 50}, "added_cations_1e14_per_cm2": {"Ca": 3.63, "Pr": 3.63}, "method": "Learned potentials made this structure. NEP89 quenched the two films, and PET-MAD relaxed them, and then, with every mass set to 25 u, melted the middle of the stack at 5000 K, held it at 3200 K for 4.5 ps, cooled it to 1400 K in 9 ps and then to 100 K, and relaxed it. r²SCAN in our DFT code at 500 eV (PAW, Γ point, dipole correction) then relaxed it for up to 12 steps, towards 0.12 eV/Å. Atoms tagged 0 stayed where the potentials put them, and those tagged 2 moved as one body. The undoped stacks' and crystalline oxides' values were calculated beforehand in our DFT code, with the same PAW files. A threshold shift is the vacuum step of a blank, which is the same stack with a layer of HfO₂, less this stack's. The learned potential is poor for open 4f shells, so it melted La in place of Pr, and only the DFT relaxation tells the two apart. There Pr is trivalent, with its 4f electrons held in the core, so their levels are left out of the gap.", "check_against_measurements": "This method missed its check: for six elements, differences between mean shifts were 0.32 V off, where 0.25 was allowed and predicting no change gives 0.44. That supports a large change's direction, and not its size. The other quantities are unchecked. No measured shift was compared for Ca. No measured shift was compared for Pr.", "limits": "There is no silicon channel, gate metal or fixed charge, and the layer was put at the interface by hand. The potentials have no explicit long-range electrostatics. PET-MAD's energies favour large dipoles more than r²SCAN's do, so it probably exaggerates differences between layers. The slab's free faces can set its gap. The melt's height is fixed by an assumed volume for each oxide, which the added thickness mostly repeats.", "note": "This is one small glass. Its step scatters from glass to glass by 0.6 to 1.2 V, depending on the layer, so only the mean of many is a prediction. A state's shares are as our DFT code divides it among the atoms, and another division would give other shares.", "caution": "Some of these results are doubtful; see the notes after them.", "zero_of_the_shifts": "The blank only adds HfO₂ to HfO₂, which should shift nothing, yet its vacuum step lies 0.26 ± 0.05 V from that of the stack with no layer, for an unknown cause. So the zero of these shifts is unsure by about that much, and those from the blank were mostly more negative than the measured ones.", "threshold_shift_of_all_cells_V": {"mean": -0.807, "standard_error": 0.086, "cells": 125, "mean_from_the_stack_with_no_layer": -0.549}, "r2SCAN": {"vacuum_step_hafnia_less_silica_eV": -1.031, "slab_gap_eV": 2.997, "highest_filled_state_shares": {"O": 0.93, "Si": 0.0, "Hf": 0.01, "Pr": 0.03, "Ca": 0.02}, "lowest_empty_state_shares": {"O": 0.39, "Si": 0.0, "Hf": 0.61, "Pr": 0.0, "Ca": 0.0}, "threshold_shift_V": 0.065, "largest_force_left_eV_per_angstrom": 0.091, "dopants": {"Ca": {"effective_coordination_number": 3.98, "oxygen_bond_angstrom": 2.271, "share_of_its_oxygens_on_Si": 0.62, "share_of_its_oxygens_on_Hf": 0.38}, "Pr": {"effective_coordination_number": 6.4, "oxygen_bond_angstrom": 2.454, "share_of_its_oxygens_on_Si": 0.39, "share_of_its_oxygens_on_Hf": 0.61}}, "Si_O_Si_bridges": 42, "oxygens_on_one_Si": 12, "O_O_bonds": 0}, "HSE06_on_that_structure": {"vacuum_step_hafnia_less_silica_eV": -1.177, "slab_gap_eV": 3.92}, "structure_from_the_learned_potentials": {"cell_angstrom": [10.5, 10.5, 29.0], "elements": "O Si Si Si O O O Si O O O O O O O Si O O Si Si O O Si O O Si O O Si O Si O Si O Si O O O Si O O O O O Si Si O O O Si O O O O Si O O Si O O O O O Si O Si O Si Si Si O O O O Hf O O O Hf Hf O Hf O Hf Hf O O Hf O O O O Hf O O O O Hf Hf O O O Hf O O Hf O O O O Hf O Hf Hf O O Hf Hf Hf O O O O O O O O O Hf O O Hf Hf Hf Hf O O O O Hf O O O O O O O Pr O O Pr Ca Ca O O Ca O Ca Pr O O Pr", "tags": "000101011001010100111011011100010111100000010000100101010111101011000101121212111112222212121112122222221121222112121211212212111121221211222111111111111111111111", "positions_angstrom": [[7.743, 0.365, 5.594], [9.655, 6.299, 8.213], [7.18, 1.645, 6.469], [8.529, 7.03, 11.105], [1.966, 5.513, 5.796], [2.854, 4.006, 9.736], [10.245, 7.582, 7.428], [1.923, 9.021, 10.277], [1.008, 10.245, 10.826], [6.762, 8.245, 5.4], [7.498, 1.3, 8.047], [1.603, 2.253, 11.075], [8.402, 5.485, 7.562], [5.239, 2.034, 12.042], [0.429, 5.288, 8.134], [8.121, 10.058, 14.516], [3.124, 0.401, 6.821], [3.268, 7.054, 7.558], [7.29, 9.74, 11.713], [2.088, 3.823, 11.154], [7.054, 6.392, 11.086], [9.973, 4.476, 5.843], [5.467, 6.134, 11.135], [6.767, 5.766, 18.562], [5.882, 6.712, 7.387], [0.791, 6.468, 11.738], [8.367, 8.586, 11.472], [7.222, 10.454, 10.198], [1.796, 0.036, 7.69], [5.55, 1.588, 6.27], [4.544, 6.226, 8.145], [9.643, 1.664, 10.359], [3.195, 3.532, 8.237], [9.132, 6.801, 9.625], [5.808, 3.429, 12.553], [9.606, 9.5, 14.636], [8.026, 0.631, 15.8], [1.057, 1.199, 8.585], [6.973, 10.341, 8.596], [4.412, 6.795, 5.26], [4.245, 4.676, 7.763], [9.366, 8.758, 5.408], [4.045, 2.17, 8.346], [5.242, 4.618, 11.545], [7.913, 9.271, 5.989], [8.308, 4.665, 6.165], [7.144, 5.593, 5.361], [2.264, 9.379, 8.736], [2.821, 3.938, 12.579], [2.872, 6.86, 5.981], [5.365, 10.351, 8.238], [4.779, 6.477, 9.714], [7.734, 9.245, 7.637], [3.371, 9.028, 10.992], [6.051, 6.814, 5.775], [0.956, 4.986, 11.119], [7.751, 3.126, 6.139], [6.781, 7.437, 15.132], [7.811, 0.157, 12.955], [1.177, 7.612, 10.598], [0.728, 5.952, 17.855], [1.903, 3.441, 7.225], [9.68, 6.491, 12.102], [0.908, 4.65, 6.702], [1.624, 6.813, 13.064], [4.325, 8.677, 12.234], [0.64, 10.018, 6.719], [0.274, 8.526, 6.228], [4.538, 0.976, 7.388], [0.636, 1.236, 10.202], [1.712, 7.989, 5.59], [6.831, 9.075, 14.759], [7.141, 3.684, 16.247], [2.214, 5.724, 21.918], [10.128, 2.396, 19.516], [10.187, 2.229, 21.712], [0.704, 2.037, 17.877], [2.215, 9.224, 21.921], [7.32, 0.48, 17.706], [4.909, 5.485, 19.52], [5.968, 1.955, 17.848], [10.252, 5.749, 19.574], [7.419, 6.542, 14.007], [3.68, 9.223, 23.319], [6.345, 0.48, 22.217], [7.46, 2.231, 21.919], [4.932, 5.729, 21.735], [6.345, 7.478, 22.217], [0.842, 3.992, 20.051], [4.975, 0.477, 23.691], [3.398, 2.001, 17.927], [7.79, 3.98, 23.736], [7.279, 7.702, 18.418], [6.211, 3.742, 20.099], [2.402, 7.575, 15.872], [7.457, 9.23, 21.922], [3.482, 0.538, 19.938], [3.68, 2.223, 23.319], [8.937, 2.228, 23.3], [10.229, 7.478, 23.666], [7.789, 0.481, 23.734], [10.186, 5.727, 21.712], [3.679, 5.723, 23.317], [4.932, 9.229, 21.736], [7.621, 7.378, 16.535], [10.108, 9.077, 19.621], [2.532, 7.473, 23.735], [0.695, 9.213, 17.99], [2.532, 3.973, 23.735], [4.976, 7.475, 23.692], [1.1, 0.473, 22.2], [1.291, 0.73, 13.876], [5.098, 3.032, 16.032], [1.1, 3.973, 22.197], [5.969, 9.375, 17.868], [2.532, 0.473, 23.74], [7.2, 3.778, 18.228], [8.937, 5.727, 23.299], [4.662, 2.256, 19.565], [0.948, 7.51, 20.057], [10.23, 3.975, 23.668], [8.919, 7.293, 19.537], [10.228, 0.478, 23.667], [4.976, 3.977, 23.693], [5.801, 7.619, 19.984], [4.933, 2.23, 21.736], [6.101, 0.494, 20.044], [3.34, 9.104, 18.299], [4.807, 9.483, 19.665], [3.393, 6.355, 18.578], [2.215, 2.222, 21.921], [1.991, 7.582, 17.775], [1.1, 7.474, 22.197], [8.936, 9.228, 23.299], [2.125, 0.45, 18.282], [7.459, 5.729, 21.92], [3.602, 3.931, 19.953], [4.979, 4.191, 17.833], [7.79, 7.478, 23.734], [6.345, 3.979, 22.218], [10.185, 9.228, 21.712], [8.404, 1.885, 18.638], [0.561, 0.479, 19.988], [9.049, 4.244, 18.996], [2.229, 0.046, 16.347], [8.43, 9.574, 18.643], [4.749, 1.258, 15.26], [3.489, 5.797, 14.264], [5.784, 9.285, 11.951], [3.626, 9.231, 13.56], [2.384, 4.093, 17.856], [7.896, 4.521, 14.314], [0.166, 0.802, 15.725], [5.444, 3.896, 14.1], [4.637, 7.044, 12.24], [7.691, 2.274, 10.627], [7.43, 3.489, 12.433], [1.231, 8.908, 14.072], [4.285, 9.475, 15.878], [5.184, 7.2, 15.366], [3.286, 3.938, 15.676], [3.156, 1.615, 13.365]]}, "structure_after_r2SCAN": {"cell_angstrom": [10.5, 10.5, 29.0], "elements": "O Si Si Si O O O Si O O O O O O O Si O O Si Si O O Si O O Si O O Si O Si O Si O Si O O O Si O O O O O Si Si O O O Si O O O O Si O O Si O O O O O Si O Si O Si Si Si O O O O Hf O O O Hf Hf O Hf O Hf Hf O O Hf O O O O Hf O O O O Hf Hf O O O Hf O O Hf O O O O Hf O Hf Hf O O Hf Hf Hf O O O O O O O O O Hf O O Hf Hf Hf Hf O O O O Hf O O O O O O O Pr O O Pr Ca Ca O O Ca O Ca Pr O O Pr", "tags": "000101011001010100111011011100010111100000010000100101010111101011000101121212111112222212121112122222221121222112121211212212111121221211222111111111111111111111", "positions_angstrom": [[7.743, 0.365, 5.594], [9.655, 6.299, 8.213], [7.18, 1.645, 6.469], [8.502, 6.99, 11.095], [1.966, 5.513, 5.796], [2.835, 3.993, 9.729], [10.245, 7.582, 7.428], [1.873, 8.96, 10.246], [0.939, 10.171, 10.782], [6.762, 8.245, 5.4], [7.498, 1.3, 8.047], [1.601, 2.181, 11.045], [8.402, 5.485, 7.562], [5.271, 1.956, 11.871], [0.429, 5.288, 8.134], [8.091, 9.881, 14.441], [3.124, 0.401, 6.821], [3.268, 7.054, 7.558], [7.241, 9.701, 11.68], [2.046, 3.754, 11.119], [7.042, 6.332, 10.982], [9.973, 4.476, 5.843], [5.465, 6.074, 11.106], [6.769, 5.407, 18.355], [5.882, 6.712, 7.387], [0.765, 6.401, 11.683], [8.311, 8.537, 11.464], [7.234, 10.44, 10.184], [1.796, 0.036, 7.69], [5.55, 1.588, 6.27], [4.544, 6.226, 8.145], [9.622, 1.631, 10.339], [3.195, 3.532, 8.237], [9.133, 6.799, 9.618], [5.821, 3.336, 12.437], [9.585, 9.347, 14.499], [7.988, 0.386, 15.759], [1.057, 1.199, 8.585], [6.973, 10.341, 8.596], [4.412, 6.795, 5.26], [4.245, 4.676, 7.763], [9.366, 8.758, 5.408], [4.045, 2.17, 8.346], [5.234, 4.552, 11.477], [7.913, 9.271, 5.989], [8.308, 4.665, 6.165], [7.144, 5.593, 5.361], [2.264, 9.379, 8.736], [2.801, 3.861, 12.53], [2.872, 6.86, 5.981], [5.365, 10.351, 8.238], [4.752, 6.472, 9.711], [7.734, 9.245, 7.637], [3.317, 8.933, 10.956], [6.051, 6.814, 5.775], [0.894, 4.896, 11.092], [7.751, 3.126, 6.139], [6.75, 7.213, 14.941], [7.73, 0.082, 12.952], [1.138, 7.538, 10.532], [0.747, 5.559, 17.614], [1.903, 3.441, 7.225], [9.662, 6.44, 12.073], [0.908, 4.65, 6.702], [1.643, 6.709, 12.982], [4.298, 8.584, 12.168], [0.64, 10.018, 6.719], [0.274, 8.526, 6.228], [4.538, 0.976, 7.388], [0.607, 1.18, 10.19], [1.712, 7.989, 5.59], [6.822, 8.854, 14.641], [7.168, 3.399, 16.069], [2.201, 5.345, 21.698], [10.131, 2.043, 19.313], [10.174, 1.85, 21.492], [0.695, 1.724, 17.666], [2.202, 8.846, 21.701], [7.279, 0.141, 17.645], [4.908, 5.137, 19.31], [5.956, 1.647, 17.654], [10.275, 5.378, 19.34], [7.306, 6.337, 13.761], [3.667, 8.844, 23.098], [6.332, 0.101, 21.997], [7.447, 1.852, 21.699], [4.919, 5.35, 21.514], [6.332, 7.099, 21.997], [0.852, 3.627, 19.836], [4.962, 0.098, 23.471], [3.393, 1.606, 17.725], [7.777, 3.601, 23.515], [7.273, 7.332, 18.195], [6.197, 3.386, 19.888], [2.432, 7.27, 15.688], [7.444, 8.851, 21.702], [3.47, 0.158, 19.746], [3.667, 1.844, 23.099], [8.924, 1.85, 23.079], [10.216, 7.1, 23.446], [7.776, 0.102, 23.514], [10.172, 5.349, 21.492], [3.666, 5.344, 23.096], [4.919, 8.85, 21.515], [7.641, 7.034, 16.306], [10.093, 8.693, 19.407], [2.519, 7.094, 23.515], [0.678, 8.813, 17.798], [2.519, 3.595, 23.514], [4.962, 7.096, 23.472], [1.087, 0.095, 21.98], [1.271, 0.662, 13.745], [5.109, 2.772, 15.853], [1.087, 3.594, 21.977], [5.944, 9.015, 17.661], [2.519, 0.094, 23.52], [7.22, 3.428, 18.043], [8.924, 5.348, 23.079], [4.639, 1.888, 19.358], [0.948, 7.124, 19.847], [10.217, 3.596, 23.447], [8.931, 6.899, 19.271], [10.214, 0.099, 23.447], [4.962, 3.598, 23.473], [5.788, 7.248, 19.768], [4.92, 1.851, 21.516], [6.103, 0.112, 19.8], [3.32, 8.76, 18.072], [4.78, 9.108, 19.449], [3.387, 5.989, 18.366], [2.202, 1.843, 21.701], [1.989, 7.213, 17.564], [1.086, 7.096, 21.977], [8.923, 8.849, 23.079], [2.086, 0.092, 18.07], [7.446, 5.35, 21.7], [3.598, 3.566, 19.75], [4.946, 3.868, 17.626], [7.777, 7.099, 23.514], [6.332, 3.6, 21.998], [10.172, 8.849, 21.492], [8.372, 1.54, 18.552], [0.56, 0.112, 19.761], [9.082, 3.88, 18.746], [2.119, -0.315, 16.136], [8.391, 9.196, 18.511], [4.722, 1.011, 15.081], [3.468, 5.609, 14.153], [5.734, 9.219, 11.837], [3.611, 9.142, 13.492], [2.4, 3.733, 17.686], [7.974, 4.387, 14.225], [0.125, 0.7, 15.525], [5.41, 3.726, 13.981], [4.627, 6.958, 12.224], [7.664, 2.274, 10.491], [7.438, 3.427, 12.334], [1.265, 8.832, 14.05], [4.284, 9.232, 15.744], [5.166, 6.996, 15.24], [3.245, 3.611, 15.474], [3.187, 1.58, 13.299]]}, "notes_on_the_results": {"known_limit": "Where our DFT code holds a lanthanide's 4f shell in the core, it uses pslibrary's PAW files with an added f projector. That projector was set by agreement with VASP, so a repeat in VASP isn't wholly independent. "}, "run_times": ["melt and quench of 2 cells with the learned potential PET-MAD, 64 runs (162 atoms): 2,072 to 5,404 s each on 4 vCPUs (AMD EPYC, Intel Xeon).", "r²SCAN relaxation in our DFT code, 126 runs (162 atoms): 146 to 1,388 s each on 16 vCPUs (AMD EPYC, Intel Xeon).", "HSE06 single point in our DFT code, 4 runs (162 atoms): 453 to 1,267 s each on 16 vCPUs (AMD EPYC, Intel Xeon)."]}